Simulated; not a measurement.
{"formula": "La4RuPt", "space_group": "C2/c", "property": "optical response and colour of a metal", "method": {"name": "r²SCAN", "program": "dft", "known_error": "In our tests on 21 metals, its reflectance near 633 nm missed the measured one by 4 percentage points in the median, but by 19 to 28 in copper, TiN and AuAl₂, and in an earlier test by 38 in VN."}, "notes": ["The spectrum is that of independent particles, without local fields or spin–orbit coupling. The free electrons' damping isn't calculated, but taken as 0.1 eV. The transitions between bands are smeared by 0.1 eV, and their lifetimes, which would smooth peaks and dips, are left out.", "A reflectance is a flat surface's at normal incidence, and the colour is that of its mirror reflection in daylight. They and ε are means over polarisations. The film is free-standing and has that mean ε, and the sunlight is AM1.5G. The sphere is far smaller than the wavelength, and a value for a range is a mean over photon energy.", "r²SCAN misplaces the f levels of La, so the transitions from or to them are unreliable.", "The lowest plasmon is taken as the first energy at which ε₁ rises through zero with an ε₂ under 2, or under 5 if that zero is sharp. The strongest peak of energy loss can lie far higher. Over 8 eV ε₁ often grazes zero, so the plasmon can be many eV wide, and another zero could have counted. Its energy hasn't been tested against measurement."], "values": {"unscreened_plasma_energy_of_free_electrons_eV": 2.13, "least_unscreened_plasma_energy_over_polarisations_eV": 2.07, "polarisation_of_plasmon_and_onset": "none, as they are those of the mean ε", "lowest_plasmon_eV": 10.86, "interband_onset_eV": null, "reflectance_percent": {"450 nm": 46, "550 nm": 46, "633 nm": 45, "650 nm": 45}, "permittivity_at_633_nm": {"ε1": 3.5, "ε2": 15}, "interband_ε2": {"0.5 eV": 73, "0.75 eV": 36, "1 eV": 29, "1.25 eV": 19, "1.5 eV": 16, "2 eV": 15, "3 eV": 13, "5 eV": 8.3}, "colour_CIELAB": {"L*": 73, "a*": -1, "b*": 1, "C*": 1}, "sunlight_absorbed_by_an_opaque_piece_percent": 47, "daylight_through_a_10_nm_film_percent": 30, "width_of_hyperbolic_range_eV": 0.0, "absorption_of_a_small_sphere_in_water_um2_per_um3": {"400 to 700 nm": 16, "700 to 1350 nm": 7.6}, "mean_interband_ε2_from_800_to_2500_nm": 30}, "structure": {"cell": {"a": 15.73, "b": 7.173, "c": 7.201, "beta": 115.11}, "sites": [["La", "8f", 0.121, 0.0455, 0.0515], ["La", "8f", 0.1288, 0.4544, 0.6517], ["Ru", "4c", 0.25, 0.25, 0], ["Pt", "4e", 0, 0.2607, 0.25]], "relaxed_in": "r²SCAN", "starting_structure": "a calculated one from the Alexandria database"}, "ground_state": {"method": "r²SCAN", "program": "dft", "energy_above_hull_meV_per_atom": 38, "magnetic_order": "none"}, "notes_on_the_results": {"notes": ["The free electrons' plasma energy is 2.13 eV (2.2 along c, 2.1 perpendicular to the bc plane and 2.1 along b). The mean ε₁ first rises through zero at 1.53 eV, but with an ε₂ of 16 that is too damped to count as a plasmon. The lowest zero that is sharp, or has little loss, is the plasmon at 10.86 eV.", "The mean ε₂ of the transitions between bands is already over 1 at 0.3 eV, the lowest energy that is looked at, so no onset is given. A clear window, in which it stays under 1 just above the plasmon, is looked for only where the plasmon lies under 5 eV.", "The absorption of a small sphere of it in water has no strong, clear peak between 0.5 and 5 eV, but rises to 64 μm² per μm³ by 5 eV. The sphere's plasmon needs ε₁ near −3.5 and a small ε₂.", "From 3.17 eV to 3.80 eV, ε₁ is negative for one polarisation and positive for another, and that is the widest of several such stretches. But to count as hyperbolic it has to be larger in size than ε₂ in both, and no such range is 0.05 eV wide. Within that stretch it comes nearest at 3.48 eV, where ε is −1.7 + 12i at 14° from a and 1.4 + 11i at 11° from c."]}, "run_times": {"this_property": ["r²SCAN single point with independent-particle optics (12 atoms, 180 k-points, 294 bands, k·p interpolation between the k-points): 67 s on 16 vCPUs (AMD EPYC)."]}}